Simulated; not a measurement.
{"formula": "Sc2ZrGa4", "space_group": "Immm", "property": "magnetic moments under pressure", "method": {"name": "r²SCAN, from cells of slightly less and more volume with the shape and atoms relaxed, at 0 K", "program": "dft", "known_error": "In our tests of r²SCAN on three strongly magnetic metals, the net moment's fall with pressure was within 12% of the measured one in two of them, but three times too small in YFe₂, and in 29 crystals whose d ln m/d ln V was 1 or more, another meta-GGA found no magnetic order in half, and typically differed by a factor of two in the rest."}, "caution": "The crystal's structure or ground state is in some doubt; see the notes after the results.", "values": {"log_moment_slope_with_log_volume": -2.24, "hydrostatic_bulk_modulus_GPa": 89.8}, "structure": {"cell": {"a": 3.825, "b": 3.96, "c": 17.481}, "sites": [["Sc", "4i", 0, 0, 0.3122], ["Zr", "2b", 0, 0.5, 0.5], ["Ga", "4i", 0, 0, 0.148], ["Ga", "4j", 0.5, 0, 0.4329]], "relaxed_in": "r²SCAN", "starting_structure": "a calculated one from the Alexandria database"}, "ground_state": {"method": "r²SCAN", "program": "dft", "energy_above_hull_meV_per_atom": 44, "magnetic_order": "antiferromagnetic", "kind_of_order_is_decided_in_this_method": false}, "notes_on_the_results": {"notes": ["With 2% less and more volume (steps of 0.02 in ln V), and the shape and atoms relaxed, in the same magnetic order, the pressure changes by +1.84 and −1.75 GPa, which is a bulk modulus of 89.8 GPa. Each 1% of volume changes a by 0.62%, b by 0.18% and c by 0.20%.", "The integral of the spin density's size, which is 0.12 μB per atom, changes by +4.65% when squeezed and by −4.32% when stretched, so d ln m/d ln V is −2.24.", "The remaining notes are on the crystal's structure and ground state.", "The magnetic order is undecided, since the lowest states are too close to rank with confidence. DFT often gives a metal weak moments that the real one lacks, so this one's may not be real."]}, "run_times": {"this_property": ["r²SCAN relaxation in a fixed cell, 8 runs (14 atoms, 324 k-points, spin-polarised): from 28 s to 2.1 min (both of those: 2 steps) on 16 vCPUs, summing to 10 min."]}}